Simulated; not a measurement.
{"formula": "CaSnGeCl6", "space_group": "P4_2nm", "property": "relaxed structure and formation energy", "method": {"name": "r²SCAN+rVV10", "program": "dft"}, "notes": ["A learned potential took the relaxation's first steps, and DFT finished it. No distortion of lower symmetry was looked for, except any that an order of spins or orbitals brings, so the crystal may be unstable against one.", "The values with spin–orbit coupling rest on a further run, with no atom moved. All the others leave it out.", "The hull is built from a list of measured and predicted phases of these elements, in the same method. Most of those were relaxed by a learned potential and then loosely by DFT, which in a few left the potential's cell as it was.", "A label such as Cl1 counts that element's sites, in the structure's order.", "Our list of phases has no other structure of this formula, so none was compared.", "The gap of a halide in r²SCAN+rVV10 is typically 25 to 35% too narrow, by our tests."], "values": {"formation_energy_eV_per_atom": -1.594, "energy_above_hull_meV_per_atom": 69, "cohesive_energy_eV_per_atom": 3.55, "band_gap_eV": 3.08, "gap_is_direct": false, "least_direct_gap_eV": 3.13, "density_g_per_cm3": 2.89, "volume_Å3_per_atom": 28.34, "magnetic_order": "none", "formation_energy_with_spin_orbit_eV_per_atom": -1.589, "band_gap_with_spin_orbit_eV": 2.99, "least_direct_gap_with_spin_orbit_eV": 3.03, "dimensions_of_bonding": 3, "is_polar": true, "nearest_neighbours_Å": {"Ge–Cl": 2.63, "Ca–Cl": 2.71, "Sn–Cl": 2.82}, "neighbours": {"Ca": "6 Cl (2 at 2.71 and 4 at 2.74 Å) [CaCl₆ octahedron, angles 78 to 98°]", "Sn": "6 Cl at 2.82 Å [SnCl₆ octahedron, angles 81 to 98°]", "Ge": "6 Cl (2 at 2.63, 2 at 2.67 and 2 at 2.70 Å) [GeCl₆ octahedron, angles 82 to 97°]", "Cl1": "1 Ge at 2.63 Å, 1 Ca at 2.74 Å and 1 Sn at 2.82 Å", "Cl2": "1 Ge at 2.70 Å, 1 Ca at 2.71 Å and 1 Sn at 2.82 Å", "Cl3": "1 Ge at 2.67 Å, 1 Ca at 2.74 Å and 1 Sn at 2.82 Å"}, "lowest_mixture_of_other_formulas": [{"formula": "SnCl2", "space_group": "Pnma", "share_of_atoms": 0.333, "formation_energy_eV_per_atom": -1.218, "structure_is_from": "the Materials Project"}, {"formula": "CaCl2", "space_group": "Pbca", "share_of_atoms": 0.333, "formation_energy_eV_per_atom": -2.808, "structure_is_by_analogy": true}, {"formula": "GeCl4", "space_group": "P2_1/c", "share_of_atoms": 0.278, "formation_energy_eV_per_atom": -1.155, "structure_is_from": "the Materials Project"}, {"formula": "Ge", "share_of_atoms": 0.056}], "energy_above_that_mixture_meV_per_atom": 69}, "structure": {"cell": {"a": 6.416, "c": 12.395}, "sites": [["Ca", "2a", 0, 0, 0], ["Sn", "2a", 0, 0, 0.333], ["Ge", "2a", 0, 0, 0.6676], ["Cl", "4c", 0.1896, 0.1896, 0.8277], ["Cl", "4c", 0.2012, 0.2012, 0.5069], ["Cl", "4c", 0.2057, 0.2057, 0.162]], "relaxed_in": "r²SCAN+rVV10", "before_relaxation": {"source": "a calculated one from the Alexandria database", "space_group": "P4_2nm", "cell": {"a": 6.515, "c": 12.555}, "sites": [["Ca", "2a", 0, 0, 0], ["Sn", "2a", 0, 0, 0.3327], ["Ge", "2a", 0, 0, 0.6675], ["Cl", "4c", 0.1886, 0.1886, 0.8281], ["Cl", "4c", 0.1998, 0.1998, 0.5072], ["Cl", "4c", 0.2044, 0.2044, 0.162]]}}, "notes_on_the_results": {"notes": ["Through its 6 Cl, Ca shares edges with 1 Sn and 1 Ge, and corners with 4 Sn and 4 Ge. Through its 6 Cl, Sn shares edges with 1 Ca and 1 Ge, and corners with 4 Ca and 4 Ge. Through its 6 Cl, Ge shares edges with 1 Ca and 1 Sn, and corners with 4 Ca and 4 Sn.", "The formation energy is relative to fcc Ca, grey Sn, diamond Ge and Cl₂ molecules.", "The CaCl₂ in the mixture lies 10 meV per atom below a measured form, which is in space group Pnnm (COD 1011280).", "No moments survive from a start with parallel spins.", "The band gap is indirect, from Γ to a point near k = (0.2, 0.2, 0). At their nearest, the two edges' k-points lie 0.28 Å⁻¹ apart. The least direct gap lies at Γ. Here k is in the reciprocal axes of the conventional cell."], "on_the_method": {"known_error": "On compounds with a large volume per atom in our tests, it missed measured formation enthalpies by 0.06 eV per atom and volumes by 1.7% on average. Its competing phases and elements may have used any of our builds. Put on one zero, their energies agreed within 0.13 meV per atom in nine of ten, but about one magnetic run in fifty ended in another state."}}, "run_times": {"relaxation_and_ground_state": ["The learned potential PET-MAD, first guess at the structure, which DFT may not use (18 atoms): 14 s on 4 vCPUs (AMD EPYC).", "r²SCAN+rVV10 single point, 3 runs (18 atoms): from 23 s (18 k-points) to 28 s (72 k-points) on 4 vCPUs (Intel Xeon), summing to 75 s.", "r²SCAN+rVV10 relaxation (18 atoms, 16 k-points, 4 steps): 24 s on 4 vCPUs (Intel Xeon).", "r²SCAN+rVV10 single point with band energies (18 atoms, 18 k-points, bands at 31 k-points): 12 s on 16 vCPUs (AMD EPYC).", "r²SCAN+rVV10 single point with band energies (18 atoms, 18 k-points, bands at 10 k-points): 31 s on 4 vCPUs (Intel Xeon).", "r²SCAN+rVV10+SOC single point with band energies (18 atoms, 18 k-points, bands at 11 k-points): 30 s on 16 vCPUs (Intel Xeon).", "Together these used 21 vCPU-minutes."]}}